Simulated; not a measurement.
{"formula": "RhSbSe3", "space_group": "Pnma", "property": "band gap", "method": {"name": "HSE06, without phonons or spin–orbit coupling, but for the values that name the coupling", "program": "dft", "known_error": "In our tests on 13 compounds of Ru, Rh or Os without moments, to which it gave under 2.3 eV, HSE06's gap was always wider than the measured one, by 0.35 eV on average."}, "notes": ["HSE06's band edges were sought on its k-mesh, at points where the ground state's bands lie at or near their edges, and where its own levels pointed to a narrower gap. So a place that symmetry doesn't fix is usually taken from those bands, and is only rough.", "The change that spin–orbit coupling makes to the gap is from HSE06 made self-consistent with it.", "Coordinates of k are in the reciprocal axes of the conventional cell."], "values": {"band_gap_eV": 1.01, "gap_type": "indirect", "valence_top_at": "Γ", "conduction_bottom_at": "zone-boundary point k = (0, 0.5, 0.5)", "least_direct_gap_eV": 1.34, "least_direct_gap_at": "near k = (0, 0, 0.29)", "band_gap_with_spin_orbit_eV": 0.98, "least_direct_gap_with_spin_orbit_eV": 1.29}, "structure": {"cell": {"a": 9.211, "b": 3.828, "c": 13.118}, "sites": [["Rh", "4c", 0.1635, 0.25, 0.047], ["Sb", "4c", 0.013, 0.25, 0.666], ["Se", "4c", 0.1752, 0.25, 0.4911], ["Se", "4c", 0.2963, 0.25, 0.2111], ["Se", "4c", 0.4948, 0.25, 0.602]], "relaxed_in": "r²SCAN", "starting_structure": "a calculated one from the Alexandria database"}, "ground_state": {"method": "r²SCAN", "program": "dft", "energy_above_hull_meV_per_atom": 24, "band_gap_eV": 0.63, "band_gap_with_spin_orbit_eV": 0.6, "magnetic_order": "none"}, "run_times": {"this_property": ["HSE06 single point with band energies (20 atoms, 32 k-points, bands at 8 k-points): 40 s on 32 vCPUs (AMD EPYC).", "HSE06 single point with band energies (20 atoms, 10 k-points, bands at 2 k-points): 21 s on 16 vCPUs (AMD EPYC).", "HSE06 single point (20 atoms, 32 k-points): 28 s on 32 vCPUs (AMD EPYC).", "HSE06+SOC single point with band energies (20 atoms, 10 k-points, bands at 2 k-points): 97 s on 32 vCPUs (AMD EPYC).", "Together these used 94 vCPU-minutes."]}}